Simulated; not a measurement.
{"conductor": "Ir (fcc)", "boundary": "Σ5 (001) twist boundary", "disorientation_deg": 36.9, "guest": "P", "series": ["The resistance that guests add to the Σ5 (001) twist boundary of Ir (fcc)", "The resistance that P adds to conductors' grain boundaries"], "method": "Landauer transmission at zero bias between two semi-infinite perfect crystals, from plane-wave PAW DFT in our DFT code, in r²SCAN, PBEsol, LAK (the meta-GGA of Lebeda, Aschebrock and Kümmel) and PBEsol+SOC (with spin–orbit coupling), all on one structure. The junction's potential comes from a slab of 140 atoms, with about 15 Å or more of each crystal, k-points that span 38 Å or more, a Gaussian smearing of 0.1 eV and no search for lower electronic states. Each crystal's potential comes from a bulk run of its own. The plane waves fade out smoothly around 570 eV in r²SCAN, 330 eV in PBEsol, 570 eV in LAK and 330 eV in PBEsol+SOC. The conductance per area, G, is averaged over the electrons' energies at 300 K, with the atoms at rest, and is summed over 704 inequivalent k-points in r²SCAN, which the program refined. With G₁ and G₂ the perfect crystals' ballistic conductances, the specific resistance is 1/G − (1/G₁ + 1/G₂)/2, a formula that takes the arriving electrons' directions to be randomised. 1 fΩ m² is 10⁻¹⁵ Ω m². Those sizes and methods are of the cell with 2.71 guests per nm². The clean boundary has the same cutoffs, in its own repeat.", "structure_found_by": "The clean boundary is flat, ordered and at 0 K. 1,067 trials on interatomic potentials, ranked by the learned potential PET-MAD, proposed its forms. r²SCAN relaxed the best in a periodic bicrystal, whose boundaries are about 14 Å apart, and this is the lowest that ended soundly, or the simplest that ties with it. It was then set between two perfect crystals at r²SCAN's lattice, which were held at the offset of that bicrystal's grains, and r²SCAN relaxed the 23 Å between them again, in a slab with about 7 Å or more of each. At 1.35 guests per nm², a learned potential proposed the guest's sites, r²SCAN relaxed 11 of them, and the lowest sound one was taken. Each denser cell starts from that site in a smaller repeat, with no new search, so it needn't be the lowest form at its coverage, and whether it would form wasn't calculated. Every cell was relaxed as a bicrystal with guests at one of its two boundaries, whose grains could part and slide, and then between perfect crystals as the clean one was. The guests are an ordered array, and not a random one. The dilute guest had no moment over 0.1 μB, so no cell has spin.", "tests": "On 15 ordered grain boundaries in 11 conductors, 25 Å of each crystal in the slab changed the resistance by at most 0.5%. Relaxing a region about 10 Å thicker around each of those boundaries changed its resistance by at most 2%. As a second code, SIESTA with TBtrans repeated 200 of our smaller ordered boundaries in PBEsol, on the same structures and by the same formula. Of those, 95 had a guest, and 183 were drawn at random. It gave no result on 2 more. Our DFT code's whole resistance differed from SIESTA's by a median 1.3%, and by at most 20%. In seven null tests, in which the guest was the host's own atom in a shaken supercell, the resistance came within 1.5% of the clean boundary's, and our margin for a real change is twice that. Without the refined run, what the guests add in the main method moved by a median 0.2% of the clean boundary's resistance, and by at most 3%, in 51 cells of 19 cases. A null test at copper's coherent twin was then 3.6% off, so without that run the margin is 7% at a boundary that reflects under a tenth.", "lab_check": "We found no usable measurement of what a known amount of an impurity adds to a boundary's resistance. On elemental metals' clean boundaries this method missed its lab check, as in earlier studies, since real polycrystals resisted up to several times as much.", "the_dilute_site": {"about": "In r²SCAN, PBEsol and RPBE, on r²SCAN's structures, scaled to each method's lattice, at a fixed length and at 0 K. A negative energy favours the boundary over the guest's lowest site in the bulk. In 20 tests, twice the area moved such an energy by about 0.04 eV on average (3 to 6% of the mean size), and by 0.2 eV at most. The lab check above isn't of these energies.", "sort": "in place of Ir", "distance_from_the_boundary's_plane_A": 0.91, "segregation_energy_eV": {"r²SCAN": -1.62, "PBEsol": -1.5, "RPBE": -1.45}}, "by_coverage": [{"guests_per_nm2": 1.35, "guests'_spacing_along_their_rows_and_between_those_A": [8.6, 8.6], "doubts": ["Some of these results are doubtful; see the notes after them."], "results": {"r²SCAN": {"specific_resistance_fOhm_m2": 0.68, "conductance_per_fOhm_m2": 0.8522, "perfect_crystal's_ballistic_conductance_per_fOhm_m2": 2.03, "percent_of_channels_reflected": 58.0, "percent_that_must_reflect_for_want_of_a_channel_at_the_same_wavevector_of_this_cell": 3.0, "program's_estimate_of_the_k_sum's_error_in_the_conductance_percent": 0.7}, "PBEsol": {"specific_resistance_fOhm_m2": 0.67, "conductance_per_fOhm_m2": 0.8625, "perfect_crystal's_ballistic_conductance_per_fOhm_m2": 2.04, "percent_of_channels_reflected": 57.8, "percent_that_must_reflect_for_want_of_a_channel_at_the_same_wavevector_of_this_cell": 3.0, "program's_estimate_of_the_k_sum's_error_in_the_conductance_percent": 0.6}, "LAK": {"specific_resistance_fOhm_m2": 0.708, "conductance_per_fOhm_m2": 0.8265, "perfect_crystal's_ballistic_conductance_per_fOhm_m2": 1.99, "percent_of_channels_reflected": 58.5, "percent_that_must_reflect_for_want_of_a_channel_at_the_same_wavevector_of_this_cell": 3.0, "program's_estimate_of_the_k_sum's_error_in_the_conductance_percent": 0.7}, "PBEsol+SOC": {"specific_resistance_fOhm_m2": 0.68, "conductance_per_fOhm_m2": 0.8331, "perfect_crystal's_ballistic_conductance_per_fOhm_m2": 1.92, "percent_of_channels_reflected": 56.7, "percent_that_must_reflect_for_want_of_a_channel_at_the_same_wavevector_of_this_cell": 4.0, "program's_estimate_of_the_k_sum's_error_in_the_conductance_percent": 0.5}}, "clean_boundary's_specific_resistance_fOhm_m2": {"r²SCAN": 0.604, "PBEsol": 0.601, "LAK": 0.623, "PBEsol+SOC": 0.612}, "added_resistance_fOhm_m2": {"r²SCAN": 0.076, "PBEsol": 0.069, "LAK": 0.085, "PBEsol+SOC": 0.069}, "added_as_percent_of_the_clean": {"r²SCAN": 13, "PBEsol": 11, "LAK": 14, "PBEsol+SOC": 11}, "agreement": "All 4 methods with a value have it raise the resistance, by 11% to 14%.", "in_r²SCAN": {"guest's_neighbours_within_1.25_times_its_shortest_bonds_A": {"Ir": [2.24, 2.31, 2.33, 2.37, 2.47]}, "widening_over_the_clean_boundary_A": -0.03, "grains'_slide_from_the_start_A": 0.13, "largest_change_in_a_distance_under_3.5_A_from_the_start_A": 0.08, "guest's_Bader_charge_e": 0.27}, "notes_on_the_results": {"doubts": ["In r²SCAN and PBEsol and LAK and PBEsol+SOC this cell or the clean one lacks the second, refined self-consistent run, so their difference is less sure."]}}, {"guests_per_nm2": 2.71, "guests'_spacing_along_their_rows_and_between_those_A": [6.1, 6.1], "doubts": ["Some of these results are doubtful; see the notes after them."], "results": {"r²SCAN": {"specific_resistance_fOhm_m2": 0.811, "conductance_per_fOhm_m2": 0.7668, "perfect_crystal's_ballistic_conductance_per_fOhm_m2": 2.03, "percent_of_channels_reflected": 62.2, "percent_that_must_reflect_for_want_of_a_channel_at_the_same_wavevector_of_this_cell": 6.0, "program's_estimate_of_the_k_sum's_error_in_the_conductance_percent": 0.6}, "PBEsol": {"specific_resistance_fOhm_m2": 0.787, "conductance_per_fOhm_m2": 0.7828, "perfect_crystal's_ballistic_conductance_per_fOhm_m2": 2.04, "percent_of_channels_reflected": 61.6, "percent_that_must_reflect_for_want_of_a_channel_at_the_same_wavevector_of_this_cell": 6.0, "program's_estimate_of_the_k_sum's_error_in_the_conductance_percent": 0.5}, "LAK": {"specific_resistance_fOhm_m2": 0.855, "conductance_per_fOhm_m2": 0.7371, "perfect_crystal's_ballistic_conductance_per_fOhm_m2": 1.99, "percent_of_channels_reflected": 63.0, "percent_that_must_reflect_for_want_of_a_channel_at_the_same_wavevector_of_this_cell": 7.0, "program's_estimate_of_the_k_sum's_error_in_the_conductance_percent": 0.6}, "PBEsol+SOC": {"specific_resistance_fOhm_m2": 0.791, "conductance_per_fOhm_m2": 0.763, "perfect_crystal's_ballistic_conductance_per_fOhm_m2": 1.92, "percent_of_channels_reflected": 60.3, "percent_that_must_reflect_for_want_of_a_channel_at_the_same_wavevector_of_this_cell": 6.0, "program's_estimate_of_the_k_sum's_error_in_the_conductance_percent": 0.5}}, "clean_boundary's_specific_resistance_fOhm_m2": {"r²SCAN": 0.604, "PBEsol": 0.601, "LAK": 0.623, "PBEsol+SOC": 0.612}, "added_resistance_fOhm_m2": {"r²SCAN": 0.207, "PBEsol": 0.186, "LAK": 0.231, "PBEsol+SOC": 0.179}, "added_as_percent_of_the_clean": {"r²SCAN": 34, "PBEsol": 31, "LAK": 37, "PBEsol+SOC": 29}, "agreement": "All 4 methods with a value have it raise the resistance, by 29% to 37%.", "in_r²SCAN": {"guest's_neighbours_within_1.25_times_its_shortest_bonds_A": {"Ir": [2.22, 2.29, 2.3, 2.35, 2.48]}, "widening_over_the_clean_boundary_A": -0.04, "grains'_slide_from_the_start_A": 0.37, "largest_change_in_a_distance_under_3.5_A_from_the_start_A": 0.31, "guest's_Bader_charge_e": 0.31}, "notes_on_the_results": {"doubts": ["From its start at the searched site the grains slid by 0.4 Å, and neighbours' distances changed by up to 0.3 Å. So the boundary has changed its form, and the added resistance includes that.", "In r²SCAN and PBEsol and LAK and PBEsol+SOC this cell or the clean one lacks the second, refined self-consistent run, so their difference is less sure."]}}], "the_boundary": {"about": "In r²SCAN, for the clean boundary in the periodic bicrystal. A bond joins atoms within 3.28 Å. An atom is disturbed if its neighbours lie, as a root mean square, over a tenth of the shortest bond from their places in either grain.", "lattice_constants_A": [3.845, 3.845, 3.845], "energy_J_m2": 1.34, "excess_volume_A3_per_A2": 0.26, "repeat's_area_A2": 37.0, "the_boundary's_plane_is": "no mirror or glide plane", "disturbed_atoms_per_nm2": 27.1, "net_bonds_missing_per_nm2": 21.6, "shortest_distances_A": {"bicrystal": {"Ir–Ir": 2.5}, "bulk": {"Ir–Ir": 2.72}}}, "structure_at_2.71_guests_per_nm2": {"guest's_place_among_the_atoms_between_counted_from_0": 30, "repeat_in_the_plane_A": [[6.0794, 0.0, 0.0], [0.0, 6.0794, 0.0]], "lower_crystal": {"fills_the_heights_below_A": 2.058, "vectors_A": [[-1.2159, 2.4318, 0.0], [-2.4318, -1.2159, 0.0], [1.8238, -0.6079, 1.9225]], "atoms_A": [["Ir", 5.479, 4.257, 6.864]]}, "atoms_between_A": [["Ir", 1.832, 5.473, 3.02], ["Ir", 5.48, 4.257, 3.013], ["Ir", 3.046, 3.041, 3.018], ["Ir", 0.615, 1.823, 3.019], ["Ir", 4.263, 0.609, 3.02], ["Ir", 3.655, 4.863, 4.934], ["Ir", 1.226, 3.651, 4.935], ["Ir", 4.874, 2.431, 4.936], ["Ir", 2.438, 1.217, 4.936], ["Ir", 0.007, 0.001, 4.938], ["Ir", 5.474, 4.255, 6.854], ["Ir", 0.622, 1.833, 6.864], ["Ir", 4.262, 0.604, 6.863], ["Ir", 1.825, 5.468, 6.867], ["Ir", 3.058, 3.035, 6.865], ["Ir", 0.014, -0.004, 8.787], ["Ir", 4.879, 2.429, 8.781], ["Ir", 2.431, 1.2, 8.783], ["Ir", 3.653, 4.869, 8.788], ["Ir", 1.218, 3.649, 8.79], ["Ir", 4.256, 0.618, 10.698], ["Ir", 5.481, 4.258, 10.699], ["Ir", 3.034, 3.007, 10.699], ["Ir", 1.834, 5.474, 10.723], ["Ir", 0.623, 1.822, 10.729], ["Ir", 4.866, 2.47, 12.502], ["Ir", 3.657, 4.849, 12.52], ["Ir", 1.254, 3.619, 12.592], ["Ir", 6.045, 0.002, 12.652], ["Ir", 2.58, 1.234, 12.911], ["P", 1.159, 0.744, 14.539], ["Ir", 3.062, 3.39, 14.681], ["Ir", 4.252, 5.871, 14.783], ["Ir", 0.652, 4.604, 14.873], ["Ir", 5.506, 2.199, 14.897], ["Ir", 4.896, 4.023, 16.694], ["Ir", 1.306, 2.811, 16.699], ["Ir", 3.69, 1.602, 16.698], ["Ir", 2.522, 5.229, 16.701], ["Ir", 0.075, 0.378, 16.737], ["Ir", 4.302, 5.843, 18.616], ["Ir", 0.659, 4.633, 18.624], ["Ir", 5.539, 2.204, 18.625], ["Ir", 3.103, 3.411, 18.626], ["Ir", 1.9, 0.976, 18.622], ["Ir", 1.264, 2.795, 20.539], ["Ir", 3.706, 1.601, 20.538], ["Ir", 0.062, 0.362, 20.541], ["Ir", 2.495, 5.236, 20.545], ["Ir", 4.926, 4.024, 20.558], ["Ir", 0.669, 4.625, 22.472], ["Ir", 5.528, 2.194, 22.473], ["Ir", 4.315, 5.845, 22.473], ["Ir", 3.098, 3.414, 22.469], ["Ir", 1.885, 0.979, 22.472], ["Ir", 2.49, 5.234, 24.387], ["Ir", 1.276, 2.802, 24.389], ["Ir", 0.059, 0.372, 24.388], ["Ir", 4.923, 4.018, 24.398], ["Ir", 3.706, 1.585, 24.388]], "upper_crystal": {"fills_the_heights_above_A": 25.349, "vectors_A": [[-2.4318, 1.2159, 0.0], [-1.2159, -2.4318, 0.0], [1.8238, 0.6079, 1.9225]], "atoms_A": [["Ir", 4.923, 4.017, 20.543]]}}, "run_times": ["r²SCAN relaxation between two leads, in our DFT code (100 atoms): 26 s on one H200.", "r²SCAN relaxation of a bicrystal and its third vector, in our DFT code (140 atoms): 19 s on one H100.", "r²SCAN relaxation of a bicrystal and its third vector, in our DFT code (140 atoms): 241 s on 32 vCPUs (Intel Xeon).", "r²SCAN relaxation between two leads, in our DFT code (200 atoms): 43 s on one H100.", "r²SCAN transmission in our DFT code, 3 runs (140 to 280 atoms): 175 to 521 s each on one H100.", "PBEsol transmission in our DFT code, 2 runs (140 to 280 atoms): 150 to 351 s each on one H100.", "LAK transmission in our DFT code, in which at least one calculation stopped for want of memory: 559 s on 32 vCPUs (Intel Xeon).", "LAK transmission in our DFT code, 3 runs (140 to 280 atoms): 201 to 662 s each on one H100.", "PBEsol+SOC transmission in our DFT code, 3 runs (140 to 280 atoms): 736 to 3,762 s each on one H100.", "PBEsol transmission in our DFT code (140 atoms): 5,763 s on 32 vCPUs (Intel Xeon).", "r²SCAN relaxation of a bicrystal and its third vector, in our DFT code, 2 runs (70 atoms): 140 to 279 s each on 16 vCPUs (AMD EPYC 9755, Intel Xeon 6975P-C).", "r²SCAN relaxation between two leads, in our DFT code (100 atoms): 1,208 s on 32 vCPUs (Intel Xeon)."]}